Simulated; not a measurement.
{"formula": "AgGa3Al4", "space_group": "Imm2", "property": "relaxed structure and formation energy", "method": {"name": "r²SCAN", "program": "dft", "known_error": "On alloys and other crystals with few anions or none in our tests, it missed measured formation enthalpies by 0.05 eV per atom and volumes by 1.5% on average. Its competing phases and elements may have used any of our builds. Put on one zero, their energies agreed within 0.13 meV per atom in nine of ten, but about one magnetic run in fifty ended in another state."}, "notes": ["A learned potential took the relaxation's first steps, and DFT finished it. No distortion of lower symmetry was looked for, except any that an order of spins or orbitals brings, so the crystal may be unstable against one.", "The hull is built from a list of measured and predicted phases of these elements, in the same method. Most of those were relaxed by a learned potential and then loosely by DFT, which in a few left the potential's cell as it was.", "In our tests the cohesive energies of 22 transition metals missed by 0.4 eV per atom on average, and a compound carries its elements' errors in proportion.", "The states at the Fermi level are averaged over about 0.1 eV.", "A label such as Ga1 counts that element's sites, in the structure's order.", "The formation energy is relative to fcc Ag, α-Ga and fcc Al.", "Our list of phases has no other structure of this formula, so none was compared."], "structure": {"cell": {"a": 5.574, "b": 9.367, "c": 5.343}, "sites": [["Ag", "2a", 0, 0, 0], ["Ga", "2b", 0, 0.5, 0.4765], ["Ga", "4d", 0, 0.2166, 0.6501], ["Al", "4c", 0.2549, 0, 0.4316], ["Al", "4d", 0, 0.2711, 0.1506]], "relaxed_in": "r²SCAN", "before_relaxation": {"source": "a calculated one from the Alexandria database", "space_group": "Imm2", "cell": {"a": 5.668, "b": 9.519, "c": 5.353}, "sites": [["Ag", "2a", 0, 0, 0], ["Ga", "2b", 0, 0.5, 0.4732], ["Ga", "4d", 0, 0.2172, 0.6495], ["Al", "4c", 0.2556, 0, 0.4344], ["Al", "4d", 0, 0.2699, 0.1489]]}}, "values": {"formation_energy_eV_per_atom": 0.118, "energy_above_hull_meV_per_atom": 129, "cohesive_energy_eV_per_atom": 3.1, "band_gap_eV": 0.0, "states_at_fermi_level_per_eV_per_atom": 0.35, "unenhanced_sommerfeld_coefficient_mJ_per_K2_per_mol_of_atoms": 0.82, "density_g_per_cm3": 5.06, "volume_Å3_per_atom": 17.44, "magnetic_order": "none", "dimensions_of_bonding": 3, "is_polar": true, "nearest_neighbours_Å": {"Ag–Al": 2.66, "Ga–Al": 2.72}, "neighbours": {"Ag": "6 Al (2 at 2.66, 2 at 2.71 and 2 at 3.35 Å) and 4 Ga (2 at 2.76 and 2 at 2.79 Å)", "Ga1": "6 Al (2 at 2.76, 2 at 2.79 and 2 at 3.22 Å), 2 Ag at 2.79 Å and 2 Ga at 2.81 Å", "Ga2": "6 Al (2 at 2.72, 2 at 2.74 and 2 at 2.79 Å), 1 Ag at 2.76 Å and 1 Ga at 2.81 Å", "Al1": "2 Ag at 2.71 and 3.35 Å, 6 Al (4 at 2.73 to 2.84 and 2 at 3.27 Å) and 6 Ga (3 at 2.74 to 2.79 and 3 at 3.22 to 3.34 Å)", "Al2": "1 Ag at 2.66 Å, 5 Ga (2 at 2.72, 1 at 2.76 and 2 at 2.79 Å) and 4 Al (2 at 2.80 and 2 at 3.27 Å)"}, "lowest_mixture_of_other_formulas": [{"formula": "Al", "share_of_atoms": 0.375}, {"formula": "Ga", "share_of_atoms": 0.375}, {"formula": "AgAl", "space_group": "Pmmn", "share_of_atoms": 0.25, "formation_energy_eV_per_atom": -0.043, "structure_is_from": "Alexandria"}], "energy_above_that_mixture_meV_per_atom": 129}, "notes_on_the_results": {"notes": ["No moments survive from a start with parallel spins."]}, "run_times": {"relaxation_and_ground_state": ["The learned potential PET-MAD, first guess at the structure, which DFT may not use (8 atoms): 13 s on 4 vCPUs (AMD EPYC).", "r²SCAN single point, 4 runs (8 atoms): from 12 s (72 k-points, spin-polarised) to 32 s (9×9×9 k-mesh) on 4 vCPUs (Intel Xeon), summing to 85 s.", "r²SCAN relaxation, 2 runs (8 atoms): 14 s (256 k-points, 8 steps) and 22 s (9×9×9 k-mesh, 5 steps) on 16 vCPUs (Intel Xeon).", "r²SCAN single point with band energies (8 atoms, 300 k-points, bands at 231 k-points): 17 s on 16 vCPUs (Intel Xeon).", "Together these used 21 vCPU-minutes."]}}